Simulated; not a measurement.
{"material": "amorphous SiO₂/largely crystalline HfO₂ with an oxide layer of 50% In and 50% Sn", "family": "dipole layers between amorphous silica and largely crystalline hafnia", "design": {"dopant": "Sn", "codopant": "In", "share": 50}, "added_cations_1e14_per_cm2": {"In": 3.63, "Sn": 3.63}, "method": "Learned potentials made this structure. NEP89 quenched the two films, and PET-MAD relaxed them, and then, with every mass set to 25 u, melted the middle of the stack at 5000 K, held it at 3200 K for 4.5 ps, cooled it to 1400 K in 9 ps and then to 100 K, and relaxed it. r²SCAN at 500 eV (PAW, Γ point, dipole correction) then relaxed it for up to 12 steps, towards 0.12 eV/Å. Atoms tagged 0 stayed where the potentials put them, and those tagged 2 moved as one body. The undoped stacks' and crystalline oxides' values were calculated beforehand in the DFT code, with the same PAW files. A threshold shift is the vacuum step of a blank, which is the same stack with a layer of HfO₂, less this stack's.", "check_against_measurements": "This method missed its check: for six elements, differences between mean shifts were 0.32 V off, where 0.25 was allowed and predicting no change gives 0.44. That supports a large change's direction, and not its size. The other quantities are unchecked. No measured shift was compared for In. No measured shift was compared for Sn.", "limits": "There is no silicon channel, gate metal or fixed charge, and the layer was put at the interface by hand. The potentials have no explicit long-range electrostatics. PET-MAD's energies favour large dipoles more than r²SCAN's do, so it probably exaggerates differences between layers. The slab's free faces can set its gap. The melt's height is fixed by an assumed volume for each oxide, which the added thickness mostly repeats.", "note": "This is one small glass. Its step scatters from glass to glass by 0.6 to 1.2 V, depending on the layer, so only the mean of many is a prediction. A state's shares are as the DFT code divides it among the atoms, and another division would give other shares.", "zero_of_the_shifts": "The blank only adds HfO₂ to HfO₂, which should shift nothing, yet its vacuum step lies 0.26 ± 0.05 V from that of the stack with no layer, for an unknown cause. So the zero of these shifts is unsure by about that much, and those from the blank were mostly more negative than the measured ones. This layer's mean shift is negative from the blank and positive from the stack with no layer, so the calculation doesn't show which way it moves a threshold.", "threshold_shift_of_all_cells_V": {"mean": -0.106, "standard_error": 0.069, "cells": 125, "mean_from_the_stack_with_no_layer": 0.149}, "r2SCAN": {"vacuum_step_hafnia_less_silica_eV": -1.254, "slab_gap_eV": 3.074, "highest_filled_state_shares": {"O": 0.96, "Si": 0.02, "Hf": 0.0, "In": 0.02, "Sn": 0.0}, "lowest_empty_state_shares": {"O": 0.58, "Si": 0.05, "Hf": 0.03, "In": 0.1, "Sn": 0.24}, "threshold_shift_V": -0.012, "largest_force_left_eV_per_angstrom": 0.073, "dopants": {"In": {"effective_coordination_number": 5.38, "oxygen_bond_angstrom": 2.185, "share_of_its_oxygens_on_Si": 0.42, "share_of_its_oxygens_on_Hf": 0.58}, "Sn": {"effective_coordination_number": 5.25, "oxygen_bond_angstrom": 2.059, "share_of_its_oxygens_on_Si": 0.42, "share_of_its_oxygens_on_Hf": 0.47}}, "Si_O_Si_bridges": 42, "oxygens_on_one_Si": 12, "O_O_bonds": 0}, "structure_from_the_learned_potentials": {"cell_angstrom": [10.5, 10.5, 29.0], "elements": "O O Si O O O O O O Si Si O Si Si Si O O O Si O O O Si O O O Si Si O O Si O O O Si O Si O O Si O O O O O Si O Si O Si Si O O Si Si Si O O O O O Si O O O O Si Si O O O O Hf O O Hf Hf O O Hf O O O Hf O O O O O O O O O Hf O O O Hf Hf O O Hf O Hf O O Hf O Hf O Hf O O O Hf O Hf Hf O O O O O Hf Hf O Hf Hf Hf Hf O O O O O O Hf O O O O Hf O O O O O In Sn O O O O O O Sn O In Sn O In O O Sn O In", "tags": "0111101110000010111110111110000101101110001000100110001101101110110101012112212111112221121122221122211112222121211112222211211211111122112222221111111111111111111111", "positions_angstrom": [[4.499, 5.243, 8.076], [2.044, 2.952, 9.761], [1.296, 5.0, 12.886], [0.345, 2.133, 17.759], [1.503, 9.717, 11.828], [5.368, 9.921, 7.906], [6.659, 5.328, 14.767], [8.82, 0.219, 10.026], [8.172, 5.949, 11.335], [0.792, 3.009, 8.727], [7.914, 2.068, 6.452], [8.447, 5.785, 8.586], [2.76, 0.124, 5.712], [0.438, 2.083, 5.942], [7.839, 6.583, 9.868], [2.792, 8.955, 5.299], [0.152, 5.657, 11.948], [8.275, 8.146, 9.897], [9.168, 5.698, 12.584], [6.264, 6.511, 9.596], [9.352, 9.168, 12.102], [0.823, 3.657, 5.557], [3.005, 10.19, 11.27], [5.956, 1.268, 9.883], [6.874, 9.733, 11.602], [7.971, 2.531, 11.04], [2.524, 2.837, 11.307], [3.788, 9.513, 8.1], [1.086, 4.467, 8.008], [6.609, 2.054, 5.447], [2.963, 7.455, 6.13], [3.978, 5.896, 10.426], [4.731, 3.863, 5.822], [5.285, 5.754, 12.714], [5.185, 5.319, 9.534], [4.02, 1.155, 5.294], [9.099, 3.459, 14.759], [10.396, 10.004, 14.157], [4.144, 9.692, 12.305], [8.201, 5.135, 7.129], [9.337, 1.757, 5.699], [6.716, 5.608, 6.56], [10.195, 1.178, 11.936], [8.079, 3.522, 7.157], [2.84, 0.066, 7.331], [6.01, 0.874, 8.322], [2.646, 5.872, 12.669], [5.057, 2.26, 5.98], [9.622, 5.495, 6.359], [9.274, 1.66, 10.666], [3.95, 5.332, 11.926], [3.342, 8.028, 7.607], [1.396, 0.926, 5.252], [5.08, 5.308, 6.547], [0.123, 10.21, 12.543], [5.736, 6.508, 14.17], [7.493, 1.018, 7.643], [2.933, 1.302, 11.48], [3.885, 3.678, 14.411], [1.676, 6.366, 6.146], [5.912, 3.932, 10.107], [6.364, 2.526, 10.845], [10.015, 2.665, 9.648], [4.261, 6.503, 5.749], [3.358, 9.727, 9.72], [8.946, 4.274, 13.345], [0.707, 5.04, 6.496], [8.249, 9.444, 10.861], [0.707, 1.94, 7.524], [1.443, 3.46, 12.362], [5.08, 1.998, 7.593], [3.835, 3.726, 11.646], [9.003, 4.612, 22.209], [5.516, 10.076, 20.089], [5.519, 2.061, 19.683], [3.752, 2.025, 23.315], [7.252, 2.026, 23.317], [2.208, 0.742, 15.576], [5.5, 5.974, 23.69], [2.066, 8.521, 18.096], [1.932, 10.062, 20.03], [5.464, 7.336, 20.008], [10.2, 7.677, 18.588], [8.929, 9.073, 17.831], [0.248, 8.749, 21.933], [9.004, 3.17, 23.739], [3.751, 8.748, 21.93], [2.055, 4.841, 20.066], [1.614, 7.064, 16.632], [3.755, 6.026, 21.731], [6.802, 10.216, 17.763], [0.514, 10.006, 17.747], [7.246, 8.747, 21.932], [8.996, 9.861, 22.216], [7.249, 6.028, 21.731], [8.997, 0.726, 23.689], [8.986, 5.249, 20.07], [0.344, 6.135, 19.645], [5.499, 9.864, 22.219], [7.256, 3.498, 21.923], [2.0, 3.167, 23.732], [0.284, 0.892, 19.494], [7.144, 4.773, 18.142], [5.528, 3.492, 18.266], [5.479, 2.749, 16.348], [0.252, 6.028, 21.73], [5.504, 4.614, 22.208], [5.5, 0.729, 23.695], [0.248, 7.271, 23.319], [9.068, 2.14, 19.754], [3.75, 7.272, 23.319], [4.401, 6.793, 15.032], [8.995, 8.416, 23.744], [7.384, 2.222, 17.842], [6.944, 1.093, 16.086], [2.064, 7.336, 19.696], [7.14, 6.114, 19.619], [0.25, 2.025, 23.313], [1.999, 5.972, 23.686], [3.754, 3.496, 21.921], [2.0, 0.726, 23.686], [0.247, 0.777, 21.73], [3.952, 7.469, 17.992], [7.319, 1.016, 19.544], [7.246, 7.272, 23.32], [0.322, 4.809, 18.154], [1.996, 3.53, 18.353], [1.999, 9.859, 22.214], [5.458, 8.745, 18.56], [3.802, 6.153, 19.589], [9.218, 6.84, 13.754], [9.206, 4.482, 16.042], [1.934, 2.081, 19.827], [7.396, 10.352, 14.345], [3.757, 0.777, 21.732], [1.999, 8.415, 23.742], [3.655, 0.859, 19.563], [3.606, 2.13, 17.94], [7.247, 0.778, 21.733], [0.252, 3.497, 21.919], [5.497, 8.419, 23.748], [2.003, 4.611, 22.208], [9.0, 5.974, 23.688], [5.502, 3.172, 23.734], [5.157, 0.876, 14.842], [3.833, 4.722, 18.133], [7.388, 7.776, 18.424], [9.041, 3.612, 18.1], [5.755, 0.019, 13.075], [7.698, 2.597, 14.888], [8.904, 0.312, 16.524], [5.501, 4.82, 20.084], [9.085, 8.076, 16.032], [10.281, 2.387, 14.786], [5.864, 2.109, 12.375], [8.46, 8.655, 14.19], [1.04, 5.264, 14.464], [10.282, 6.303, 15.858], [3.535, 2.186, 15.747], [2.221, 3.69, 16.361], [2.939, 5.509, 15.571], [8.942, 10.076, 19.77], [3.71, 9.902, 18.146], [0.281, 0.882, 15.983], [6.558, 7.903, 13.908], [5.914, 3.53, 14.137]]}, "structure_after_r2SCAN": {"cell_angstrom": [10.5, 10.5, 29.0], "elements": "O O Si O O O O O O Si Si O Si Si Si O O O Si O O O Si O O O Si Si O O Si O O O Si O Si O O Si O O O O O Si O Si O Si Si O O Si Si Si O O O O O Si O O O O Si Si O O O O Hf O O Hf Hf O O Hf O O O Hf O O O O O O O O O Hf O O O Hf Hf O O Hf O Hf O O Hf O Hf O Hf O O O Hf O Hf Hf O O O O O Hf Hf O Hf Hf Hf Hf O O O O O O Hf O O O O Hf O O O O O In Sn O O O O O O Sn O In Sn O In O O Sn O In", "tags": "0111101110000010111110111110000101101110001000100110001101101110110101012112212111112221121122221122211112222121211112222211211211111122112222221111111111111111111111", "positions_angstrom": [[4.499, 5.243, 8.076], [2.06, 2.818, 9.698], [1.22, 4.886, 12.753], [0.172, 2.023, 17.498], [1.436, 9.62, 11.725], [5.368, 9.921, 7.906], [6.613, 5.313, 14.751], [8.79, 0.247, 9.926], [8.096, 5.999, 11.248], [0.792, 3.009, 8.727], [7.914, 2.068, 6.452], [8.447, 5.785, 8.586], [2.76, 0.124, 5.712], [0.438, 2.083, 5.942], [7.797, 6.631, 9.788], [2.792, 8.955, 5.299], [0.092, 5.5, 11.767], [8.264, 8.177, 9.732], [9.122, 5.627, 12.426], [6.225, 6.577, 9.517], [9.27, 9.136, 11.96], [0.823, 3.657, 5.557], [2.947, 10.098, 11.229], [5.925, 1.287, 9.867], [6.792, 9.691, 11.404], [7.95, 2.512, 11.014], [2.51, 2.728, 11.245], [3.788, 9.513, 8.1], [1.086, 4.467, 8.008], [6.609, 2.054, 5.447], [2.963, 7.455, 6.13], [3.982, 5.907, 10.422], [4.731, 3.863, 5.822], [5.25, 5.584, 12.682], [5.187, 5.35, 9.521], [4.02, 1.155, 5.294], [8.985, 3.344, 14.545], [10.311, 9.892, 14.02], [4.082, 9.551, 12.236], [8.201, 5.135, 7.129], [9.337, 1.757, 5.699], [6.716, 5.608, 6.56], [10.185, 1.118, 11.84], [8.079, 3.522, 7.157], [2.84, 0.066, 7.331], [6.01, 0.874, 8.322], [2.577, 5.76, 12.583], [5.057, 2.26, 5.98], [9.622, 5.495, 6.359], [9.253, 1.662, 10.608], [3.903, 5.234, 11.869], [3.342, 8.028, 7.607], [1.396, 0.926, 5.252], [5.08, 5.308, 6.547], [0.062, 10.134, 12.422], [5.676, 6.443, 14.096], [7.493, 1.018, 7.643], [2.913, 1.204, 11.497], [3.786, 3.606, 14.2], [1.676, 6.366, 6.146], [5.946, 3.978, 10.093], [6.346, 2.546, 10.811], [10.0, 2.707, 9.638], [4.261, 6.503, 5.749], [3.323, 9.693, 9.688], [8.816, 4.209, 13.164], [0.707, 5.04, 6.496], [8.198, 9.455, 10.708], [0.707, 1.94, 7.524], [1.412, 3.343, 12.27], [5.08, 1.998, 7.593], [3.806, 3.65, 11.501], [8.835, 4.42, 21.884], [5.352, 9.898, 19.772], [5.352, 1.892, 19.405], [3.584, 1.833, 22.989], [7.084, 1.834, 22.991], [2.07, 0.644, 15.29], [5.333, 5.782, 23.364], [1.912, 8.409, 17.835], [1.767, 9.88, 19.709], [5.298, 7.17, 19.687], [10.057, 7.562, 18.318], [8.766, 8.951, 17.57], [0.08, 8.556, 21.608], [8.836, 2.978, 23.413], [3.583, 8.556, 21.604], [1.893, 4.67, 19.744], [1.477, 6.97, 16.374], [3.587, 5.834, 21.405], [6.655, 10.079, 17.49], [0.37, 9.892, 17.45], [7.078, 8.554, 21.606], [8.828, 9.668, 21.891], [7.081, 5.836, 21.405], [8.829, 0.534, 23.363], [8.828, 5.053, 19.723], [0.198, 5.997, 19.338], [5.331, 9.672, 21.894], [7.088, 3.306, 21.597], [1.832, 2.975, 23.407], [0.122, 0.747, 19.217], [6.952, 4.643, 17.826], [5.363, 3.346, 18.006], [5.346, 2.624, 16.081], [0.084, 5.836, 21.404], [5.336, 4.422, 21.882], [5.332, 0.537, 23.37], [0.08, 7.079, 22.994], [8.91, 1.98, 19.481], [3.582, 7.08, 22.994], [4.31, 6.716, 14.902], [8.828, 8.224, 23.418], [7.219, 2.102, 17.604], [6.816, 0.965, 15.85], [1.908, 7.175, 19.408], [6.973, 5.959, 19.299], [0.082, 1.832, 22.987], [1.831, 5.78, 23.36], [3.586, 3.304, 21.595], [1.832, 0.533, 23.36], [0.08, 0.585, 21.404], [3.778, 7.329, 17.702], [7.152, 0.856, 19.267], [7.078, 7.08, 22.995], [0.196, 4.718, 17.815], [1.821, 3.367, 18.046], [1.831, 9.667, 21.888], [5.303, 8.579, 18.243], [3.631, 6.004, 19.274], [9.217, 6.779, 13.568], [9.068, 4.35, 15.83], [1.781, 1.911, 19.528], [7.333, 10.272, 14.112], [3.589, 0.585, 21.406], [1.831, 8.223, 23.416], [3.505, 0.697, 19.255], [3.465, 1.992, 17.655], [7.079, 0.586, 21.407], [0.084, 3.305, 21.593], [5.329, 8.227, 23.422], [1.835, 4.419, 21.882], [8.832, 5.782, 23.362], [5.334, 2.98, 23.408], [5.032, 0.678, 14.673], [3.674, 4.604, 17.788], [7.24, 7.634, 18.148], [8.879, 3.494, 17.848], [5.688, -0.033, 12.885], [7.589, 2.489, 14.682], [8.766, 0.197, 16.3], [5.328, 4.653, 19.766], [8.941, 7.946, 15.812], [10.165, 2.275, 14.545], [5.816, 2.082, 12.31], [8.376, 8.559, 13.985], [0.908, 5.142, 14.307], [10.146, 6.167, 15.683], [3.411, 2.061, 15.462], [2.072, 3.527, 16.077], [2.833, 5.41, 15.412], [8.787, 9.92, 19.497], [3.557, 9.764, 17.837], [0.152, 0.764, 15.736], [6.483, 7.819, 13.743], [5.837, 3.549, 14.046]]}, "run_times": ["melt and quench of 2 cells with the learned potential PET-MAD, 64 runs (166 atoms): 2,500 to 6,075 s each on 4 vCPUs (AMD EPYC, Intel Xeon).", "r²SCAN relaxation, 127 runs (166 atoms): 131 to 1,155 s each on 16 vCPUs (AMD EPYC, Intel Xeon).", "HSE06 single point, 4 runs (166 atoms): 437 to 1,219 s each on 16 vCPUs (AMD EPYC, Intel Xeon)."]}